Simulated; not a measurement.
{"material": "amorphous B₄₂Al₂₈Si₁₆Ca₁₄ oxynitride with 11% N", "family": "silicate glasses and oxynitrides", "design": {"base": "B", "second": "Si", "second_percent": 16, "third": "Al", "third_percent": 28, "fourth": "Ca", "fourth_percent": 14, "nitrogen": 11}, "nominal_atomic_percent": {"Al": 11.52, "B": 17.27, "Ca": 5.76, "N": 6.48, "O": 52.39, "Si": 6.58}, "method": "One cell of this glass, which learned potentials quenched from the melt and DFT then relaxed. One cell's values scatter about the glass's. Springs kept the hot anions from pairing. So fast a quench leaves more disorder than a real glass has, and the composition may really crystallise or unmix. VASP then calculated the cells in r²SCAN+rVV10 at one k-point, without spin. A cell counts as relaxed if no force is over 0.15 eV/Å. A learned potential proposes how the ions follow a strain or a field, and directions in which it slides are pinned. That can leave one cell's modulus a fifth too high. The moduli are Voigt's averages, an upper bound. Neighbours are counted within 1.32 times the cation's usual distance to its three nearest anions, and their means are over the cations. The mean bond length averages each kind of bond's median. The formation energy is from the elements' crystals and molecules, whose runs had their own cutoff and k-meshes, with no correction. The electrons' responses are plain r²SCAN's. The spectrum is of independent electrons on a finer mesh, with the empty bands raised by HSE06's shift. Tauc's line is fitted where α is 30,000 to 200,000 per cm, and no gap is given where it ends well below the cells' lowest transitions. The index is at 633 nm, from ε∞ in a finite field, with that spectrum's dispersion.", "check_against_measurements": {"summary": "Against measurements on dense films and bulk glasses of oxides and oxynitrides, this method's mean error, and its root-mean-square error in a change, were: density 1% low and 5% (45 cases); Young's modulus 18% low and 21% (29 cases); index 1% high and 3% (34 cases); dielectric constant κ 3% low and 37% (76 cases); Tauc gap 13% low and 23% (31 cases, and 1 with no value). Over amorphous materials of all sorts, they were 1% high and 2% for 50 bond lengths, and 1% high and 13% for 53 coordination numbers. No formation energy or thermal conductivity was compared.", "properties": {"density": {"bar": "met", "least_change_taken_as_resolved": "12%"}, "Young's modulus": {"bar": "missed, with an error in a change of 21% (23% among films), against a bar of 11% and 64% for predicting no change", "least_change_taken_as_resolved": "26%"}, "refractive index": {"bar": "missed, with an error in a change of 4.1% among films, against a bar of 3.5% and 19% for predicting no change", "least_change_taken_as_resolved": "7%"}, "dielectric constant κ": {"bar": "missed, with an error in a change of 37% (45% among films), against a bar of 15% and 90% for predicting no change", "least_change_taken_as_resolved": "57%"}, "Tauc gap": {"bar": "missed, with an error in a change of 23%, against a bar of 9% and 39% for predicting no change", "least_change_taken_as_resolved": "26%"}, "mean bond length": {"bar": "missed, with an error in a change of 2.7% among films, against a bar of 2% and 22% for predicting no change", "least_change_taken_as_resolved": "4%"}, "mean coordination number": {"bar": "missed, with an error in a change of 13% (15% among films), against a bar of 10% and 69% for predicting no change", "least_change_taken_as_resolved": "17%"}}}, "atoms_in_the_cell": {"Al": 11, "B": 17, "Ca": 6, "N": 6, "O": 51, "Si": 6}, "density_g_per_cm3": 2.482, "youngs_modulus_gpa": 77.0, "mean_coordination": 4.075, "mean_bond_length_angstrom": 1.813, "formation_energy_ev_per_atom": -2.729, "static_dielectric_constant": 6.646, "refractive_index": 1.611, "tauc_gap_ev": 5.705, "bulk_modulus_gpa": 70.253, "shear_modulus_gpa": 29.226, "electronic_dielectric_constant": 2.553, "hse06_gap_between_levels_at_gamma_ev": 4.768, "failures": [], "structure_from_the_learned_potential": {"cubic_cell_side_angstrom": 10.622, "positions_angstrom": {"Al": [[2.445, 2.673, 8.299], [6.399, 10.16, 0.053], [6.517, 4.047, 4.078], [7.083, 7.417, 3.142], [7.51, 4.579, 8.955], [0.019, 5.886, 0.612], [3.651, 0.619, 10.337], [5.771, 1.371, 5.466], [6.724, 1.827, 2.206], [8.493, 2.792, 4.872], [0.38, 1.531, 6.323]], "B": [[8.538, 10.533, 2.109], [9.244, 6.58, 8.763], [5.095, 5.512, 8.865], [2.842, 6.514, 5.639], [7.321, 6.814, 0.455], [3.316, 8.341, 3.48], [0.555, 6.064, 4.908], [6.895, 9.366, 6.204], [5.268, 3.237, 7.634], [7.863, 9.598, 4.168], [5.514, 7.744, 7.667], [10.011, 7.048, 2.931], [4.153, 8.946, 1.147], [8.089, 8.557, 9.458], [8.542, 2.331, 10.47], [3.924, 2.697, 1.312], [9.972, 0.229, 0.109]], "Ca": [[8.082, 6.431, 5.961], [8.004, 1.121, 7.856], [5.608, 4.837, 1.085], [2.999, 3.394, 5.293], [0.743, 5.159, 7.582], [1.518, 8.286, 0.423]], "N": [[8.101, 2.563, 1.171], [5.777, 4.25, 8.505], [6.788, 2.129, 4.079], [3.475, 7.24, 4.396], [2.46, 1.015, 8.995], [4.134, 5.771, 9.823]], "O": [[0.358, 10.168, 10.125], [4.376, 8.428, 7.922], [3.903, 3.091, 7.396], [7.411, 5.657, 10.369], [7.274, 0.159, 1.568], [4.084, 1.192, 4.956], [1.525, 1.063, 5.045], [8.739, 10.371, 3.453], [3.434, 4.004, 1.091], [2.913, 9.632, 3.798], [8.785, 7.177, 3.509], [7.892, 8.01, 0.085], [1.269, 2.951, 6.97], [9.348, 1.237, 10.069], [3.187, 1.637, 1.062], [9.65, 10.408, 1.349], [5.368, 0.738, 10.035], [1.812, 5.493, 5.259], [6.292, 10.547, 6.333], [7.562, 9.798, 9.307], [0.193, 0.314, 7.583], [8.231, 3.032, 9.334], [5.85, 6.575, 8.233], [5.241, 2.646, 1.73], [4.037, 5.705, 6.038], [9.308, 1.901, 6.098], [10.33, 6.407, 9.554], [5.448, 8.981, 0.883], [6.247, 6.544, 4.431], [2.891, 9.868, 6.368], [3.241, 9.639, 0.396], [8.751, 5.509, 8.056], [1.848, 8.992, 8.586], [7.413, 4.544, 2.642], [8.108, 9.308, 5.509], [1.757, 5.945, 0.496], [8.734, 7.846, 8.486], [6.768, 9.067, 3.585], [9.502, 3.172, 3.497], [9.833, 4.582, 1.277], [3.623, 8.101, 2.142], [6.093, 2.388, 6.914], [2.018, 4.049, 9.337], [6.623, 6.798, 1.61], [7.653, 4.285, 5.394], [0.476, 6.583, 3.644], [4.812, 4.572, 3.883], [10.274, 7.316, 1.598], [6.494, 8.194, 6.782], [10.25, 6.073, 5.852], [2.281, 7.262, 6.731]], "Si": [[2.849, 4.933, 10.444], [1.236, 10.545, 8.735], [2.874, 8.624, 7.373], [4.707, 6.071, 4.582], [2.84, 0.117, 5.004], [8.796, 3.759, 2.167]]}}, "structure_relaxed_by_dft": {"cubic_cell_side_angstrom": 10.619, "positions_angstrom": {"Al": [[2.435, 2.676, 8.291], [6.372, 10.179, 0.042], [6.509, 4.049, 4.092], [7.074, 7.405, 3.144], [7.512, 4.596, 8.944], [0.034, 5.877, 0.615], [3.609, 0.615, 10.353], [5.776, 1.376, 5.473], [6.728, 1.827, 2.229], [8.491, 2.806, 4.881], [0.372, 1.524, 6.308]], "B": [[8.513, 10.52, 2.086], [9.273, 6.608, 8.768], [5.097, 5.527, 8.856], [2.839, 6.51, 5.641], [7.31, 6.809, 0.456], [3.318, 8.325, 3.482], [0.554, 6.058, 4.908], [6.929, 9.367, 6.204], [5.257, 3.248, 7.632], [7.887, 9.596, 4.164], [5.534, 7.751, 7.673], [10.011, 7.051, 2.927], [4.149, 8.918, 1.127], [8.091, 8.57, 9.457], [8.545, 2.338, 10.495], [3.931, 2.68, 1.327], [9.943, 0.204, 0.078]], "Ca": [[8.084, 6.431, 5.959], [8.002, 1.152, 7.868], [5.618, 4.828, 1.09], [2.958, 3.362, 5.27], [0.766, 5.171, 7.57], [1.488, 8.266, 0.348]], "N": [[8.131, 2.537, 1.213], [5.778, 4.27, 8.48], [6.805, 2.134, 4.093], [3.467, 7.225, 4.395], [2.428, 1.027, 9.014], [4.139, 5.779, 9.821]], "O": [[0.327, 10.134, 10.081], [4.383, 8.425, 7.896], [3.888, 3.1, 7.385], [7.394, 5.645, 10.374], [7.237, 0.157, 1.564], [4.095, 1.169, 4.948], [1.529, 1.068, 5.03], [8.739, 10.383, 3.433], [3.455, 3.983, 1.062], [2.893, 9.616, 3.788], [8.779, 7.169, 3.495], [7.886, 8.002, 0.077], [1.252, 2.944, 6.965], [9.352, 1.25, 10.056], [3.181, 1.614, 1.111], [9.603, 10.349, 1.3], [5.323, 0.759, 10.042], [1.809, 5.475, 5.266], [6.333, 10.554, 6.327], [7.551, 9.811, 9.309], [0.19, 0.293, 7.55], [8.202, 3.047, 9.369], [5.882, 6.6, 8.267], [5.247, 2.636, 1.75], [4.043, 5.708, 6.059], [9.296, 1.899, 6.099], [10.366, 6.434, 9.558], [5.436, 8.951, 0.805], [6.237, 6.529, 4.428], [2.883, 9.863, 6.356], [3.206, 9.62, 0.411], [8.77, 5.529, 8.074], [1.857, 8.993, 8.578], [7.399, 4.538, 2.648], [8.142, 9.3, 5.503], [1.77, 5.929, 0.52], [8.772, 7.879, 8.492], [6.783, 9.055, 3.595], [9.517, 3.227, 3.529], [9.812, 4.586, 1.262], [3.667, 8.085, 2.155], [6.084, 2.385, 6.92], [2.015, 4.055, 9.327], [6.605, 6.799, 1.612], [7.648, 4.296, 5.405], [0.483, 6.594, 3.648], [4.797, 4.548, 3.906], [10.282, 7.312, 1.592], [6.519, 8.198, 6.787], [10.244, 6.07, 5.854], [2.267, 7.258, 6.732]], "Si": [[2.856, 4.931, 10.435], [1.228, 10.543, 8.717], [2.877, 8.62, 7.362], [4.697, 6.059, 4.59], [2.84, 0.109, 4.988], [8.797, 3.766, 2.183]]}}, "run_times": ["melt and quench on the learned potential PET-MAD-S 1.6 (with VASP's single points, to correct its pressure), 6 runs (95 to 102 atoms): 3,041 to 3,330 s each on 4 vCPUs (Intel Xeon).", "r²SCAN+rVV10 relaxation in VASP, 6 runs (95 to 102 atoms): 292 to 790 s each on 16 vCPUs (AMD EPYC, Intel Xeon).", "r²SCAN response to a field in VASP, 4 runs (97 to 102 atoms): 614 to 1,655 s each on 16 vCPUs (AMD EPYC, Intel Xeon).", "r²SCAN+rVV10 force constants in VASP, 4 runs (97 to 102 atoms): 441 to 781 s each on 16 vCPUs (AMD EPYC, Intel Xeon).", "r²SCAN+rVV10 elastic constants in VASP, 5 runs (95 to 102 atoms): 843 to 1,057 s each on 16 vCPUs (AMD EPYC).", "HSE06 levels in VASP, 4 runs (97 to 102 atoms): 154 to 203 s each on 16 vCPUs (AMD EPYC).", "r²SCAN optical spectrum in VASP, 4 runs (97 to 102 atoms): 444 to 731 s each on 16 vCPUs (AMD EPYC, Intel Xeon).", "r²SCAN+rVV10 elastic constants in VASP, with no result: 1,041 s on 16 vCPUs (AMD EPYC)."]}